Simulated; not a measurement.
{"formula": "Mg8CoSn2", "space_group": "C2/m", "property": "Bader charges", "method": {"name": "r²SCAN, with Bader's analysis of the density", "program": "our DFT code", "known_error": "In our tests on over 100 crystals, our DFT code's and VASP's mean charges of an element differed by 0.01 e in the median, and by about 0.3 e at most, in perchlorates, where our DFT code's match a calculation with all the electrons."}, "notes": ["Sites are numbered by element in the order of the structure's list, and are given only where an element's atoms differ by 0.05 e or more.", "A Bader charge is not an oxidation state: in a salt it's usually smaller, and in an alloy it also counts how the atoms share the space.", "Our own script averages the atoms' charges, and gives any maximum of the density on a bond between two like atoms of a non-metal or metalloid to those atoms.", "Electrons between the atoms, as in an electride, count as an atom's unless the density has a maximum there.", "The values leave out spin–orbit coupling.", "The remaining notes are on the crystal's structure and ground state.", "r²SCAN puts the magnetic metals Cr, Fe and Co too low in energy beside many of their compounds, so one that has been made can seem unstable, most of all where that element is among its competing phases.", "r²SCAN can give a metal moments that are too large, or that the real one lacks, and can choose the wrong order."], "values": {"mean_charges_e": {"Mg": 1.39, "Co": -5.09, "Sn": -3.0}, "charges_of_unlike_sites_e": {"Mg1": 1.41, "Mg2": 1.42, "Mg3": 1.29, "Mg4": 1.43}, "mean_basin_volumes_Å3": {"Mg": 8.4, "Co": 59.0, "Sn": 54.1}}, "structure": {"cell": {"a": 15.946, "b": 4.78, "c": 6.797, "beta": 114.95}, "sites": [["Mg", "4i", 0.1281, 0, 0.388], ["Mg", "4i", 0.1343, 0, 0.8844], ["Mg", "4i", 0.3203, 0, 0.8117], ["Mg", "4i", 0.4976, 0, 0.2236], ["Co", "2a", 0, 0, 0], ["Sn", "4i", 0.3199, 0, 0.3206]], "relaxed_in": "r²SCAN", "starting_structure": "a calculated one from the Alexandria database"}, "ground_state": {"method": "r²SCAN", "program": "our DFT code", "energy_above_hull_meV_per_atom": 113, "magnetic_order": "antiferromagnetic"}, "run_times": {"this_property": ["Our DFT code, r²SCAN single point with Bader charges (22 atoms, 216 k-points, spin-polarised): 3.6 min on 16 vCPUs (AMD EPYC)."]}}